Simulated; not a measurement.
{"formula": "ZnRhF5", "space_group": "C2/c", "property": "band gap under pressure", "method": {"name": "r²SCAN, from cells of slightly less and more volume with the shape and atoms relaxed, at 0 K", "program": "dft", "known_error": "In our tests of r²SCAN on nine mostly stiff crystals without moments, the gap's dE/d ln V was on average 1.0 eV from the measured one and its dE/dP 7 meV per GPa, though a soft crystal's error per GPa can be many times that."}, "notes": ["The remaining notes are on the crystal's structure and ground state.", "In our tests on compounds of Rh, Ir, Pd, Pt or Au with oxygen or a halogen, the gap in r²SCAN was typically 30 to 50% narrower than HSE06's, which may itself be too wide."], "caution": "Some of these results are doubtful; see the notes after them.", "values": {"gap_slope_with_pressure_meV_per_GPa": 24.0, "gap_slope_with_log_volume_eV": -1.66, "least_direct_gap_slope_with_log_volume_eV": -1.66, "hydrostatic_bulk_modulus_GPa": 69.0}, "structure": {"cell": {"a": 8.333, "b": 6.293, "c": 7.351, "beta": 114.21}, "sites": [["Zn", "4e", 0, 0.4811, 0.25], ["Rh", "4a", 0, 0, 0], ["F", "4e", 0, 0.1179, 0.25], ["F", "8f", -0.035, 0.3059, 0.5337], ["F", "8f", 0.2482, 0.5662, 0.8546]], "relaxed_in": "r²SCAN", "starting_structure": "a calculated one from the Alexandria database"}, "ground_state": {"method": "r²SCAN", "program": "dft", "energy_above_hull_meV_per_atom": 71, "band_gap_eV": 1.37, "magnetic_order": "none"}, "notes_on_the_results": {"notes": ["With 2% less and more volume (steps of 0.02 in ln V), and the shape and atoms relaxed, the pressure changes by +1.37 and −1.39 GPa, which is a bulk modulus of 69.0 GPa. Each 1% of volume changes a by 0.61%, b by 0.38% and c by 0.25%, and the angles too.", "The r²SCAN gap changes by +32 meV when squeezed and by −34 meV when stretched, so dE/d ln V is −1.66 eV and dE/dP is 24.0 meV per GPa.", "The gap stays direct, so the least direct gap has nearly the same slope.", "Its elastic constants didn't settle whether the structure is mechanically stable, and these results are for it with its symmetry kept.", "The remaining notes are on the crystal's structure and ground state.", "The crystal's relaxation moved far from the starting structure."]}, "run_times": {"this_property": ["r²SCAN relaxation in a fixed cell, 9 runs (14 atoms, 245 k-points): from 6 s (1 step) to 29 s (4 steps) on 16 vCPUs, summing to 2.2 min.", "r²SCAN single point with band energies, 3 runs (14 atoms, bands at 44 k-points): from 10 s to 11 s (both of those: 63 k-points) on 4 vCPUs (AMD EPYC), summing to 32 s.", "Together these used 38 vCPU-minutes."]}}